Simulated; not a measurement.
{"formula": "NaLa6OsI12", "space_group": "R-3", "property": "band gap", "method": {"name": "HSE06, without phonons or spin–orbit coupling", "program": "dft", "known_error": "We have no test on such magnets, and in our tests on 44 magnetic insulators of 3d metals HSE06 missed the measured gap by 0.7 eV on average."}, "notes": ["Whether the gap is direct is judged in the zone of the magnetic cell, which is twice as large as the crystal's primitive cell and folds its bands.", "In our tests on eight semiconductors of Ru or Ir, HSE06's gaps were 0.3 eV wider than measured on average, and r²SCAN's were the nearer in six.", "Spin–orbit coupling, which is left out, may narrow this gap.", "In our tests on 207 iodides, it took 0.2 eV off the gap in the median, and up to 0.5.", "An atomic sphere holds only a third to three quarters of a 4d or 5d ion's spin.", "The remaining notes are on the crystal's structure and ground state.", "r²SCAN+rVV10 can choose the wrong magnetic order, or give one to a crystal that really has none."], "caution": "The crystal's structure or ground state is in some doubt; see the notes after the results.", "structure": {"cell": {"a": 16.133, "c": 11}, "sites": [["Na", "3a", 0, 0, 0], ["La", "18f", 0.0455, 0.1621, 0.3481], ["Os", "3b", 0, 0, 0.5], ["I", "18f", 0.0196, 0.5883, 0.1653], ["I", "18f", 0.0515, 0.1829, 0.8368]], "relaxed_in": "r²SCAN+rVV10", "starting_structure": "a measured one from the Crystallography Open Database"}, "values": {"band_gap_eV": 1.15, "gap_type": "direct", "least_direct_gap_eV": 1.15, "band_gap_with_spin_orbit_eV": null, "sizes_of_the_largest_moments_within_atomic_spheres_μB": {"Os": 0.19, "La": 0.14}}, "ground_state": {"method": "r²SCAN+rVV10", "program": "dft", "energy_above_hull_meV_per_atom": 0, "band_gap_eV": 0.83, "band_gap_with_spin_orbit_eV": 0.68, "magnetic_order": "antiferromagnetic"}, "notes_on_the_results": {"notes": ["HSE06 with spin–orbit coupling isn't set up here for magnets. The change that the coupling makes in r²SCAN+rVV10 would leave a gap of 1.00 eV, but what it does to this partly filled shell there needn't hold in HSE06.", "The remaining notes are on the crystal's structure and ground state.", "The ground state's band edges weren't searched for again with spin–orbit coupling, so its gap with that may be too wide."]}, "run_times": {"this_property": ["HSE06 single point with band energies, 2 runs (40 atoms, 4 k-points, bands at 3 k-points, spin-polarised): 2.7 to 3.7 min each on 32 vCPUs (AMD EPYC).", "PBEsol+U single point, 4 runs (40 atoms, 4 k-points, spin-polarised): 22 to 48 s each on 4 vCPUs (AMD EPYC), summing to 2.3 min.", "PBEsol+U search for the lowest filling of the orbitals (40 atoms, 4 k-points, spin-polarised, light settings): 91 s on 4 vCPUs (AMD EPYC).", "Together these used 3.7 vCPU-hours."]}}